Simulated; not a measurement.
{"formula": "InTiPSe5", "space_group": "C2/m", "property": "refractive index and optical absorption", "method": {"name": "r²SCAN+rVV10 by independent particles, moved to HSE06's gap, without excitons, local fields, phonons or spin–orbit coupling", "program": "dft", "known_error": "In our tests on 54 crystals with direct gaps over 1.2 eV, it missed the refractive index measured below the gap by 3% on average, while Abbe numbers were about a quarter too high, and absorption near the edge was often only half the measured."}, "notes": ["Coordinates of k are in the reciprocal axes of the conventional cell."], "caution": "Some of these results are doubtful; see the notes after them.", "structure": {"cell": {"a": 18.548, "b": 7.235, "c": 6.534, "beta": 100.62}, "sites": [["In", "4i", 0.2023, 0, 0.2139], ["Ti", "4g", 0, 0.228, 0], ["P", "4i", 0.3615, 0, 0.7632], ["Se", "4i", 0.0681, 0, 0.8356], ["Se", "4i", 0.2446, 0, 0.7063], ["Se", "4i", 0.4128, 0, 0.1032], ["Se", "8j", 0.0859, 0.2556, 0.3557]], "relaxed_in": "r²SCAN+rVV10", "starting_structure": "a calculated one from the Open Quantum Materials Database"}, "values": {"refractive_index_at_long_wavelengths": 3.06, "electronic_permittivity": 9.35, "refractive_index_at_589_nm": 3.43, "refractive_index_at_589_nm_by_polarisation": {"along b": 3.29, "at 24° from c": 3.16, "at 35° from a": 3.85}, "birefringence_at_long_wavelengths": 0.475, "birefringence_at_589_nm": 0.693, "abbe_number": null, "onset_of_direct_absorption_at_1_per_μm_eV": 1.18, "onset_above_band_gap_eV": 0.43, "onset_of_direct_absorption_at_10_per_μm_eV": 1.69, "direct_absorption_at_589_nm_per_μm": 15, "efficiency_of_an_ideal_solar_cell_0.5_μm_thick_by_direct_absorption_percent": 17.1}, "ground_state": {"method": "r²SCAN+rVV10", "program": "dft", "energy_above_hull_meV_per_atom": 135, "magnetic_order": "none"}, "notes_on_the_results": {"notes": ["Every transition is moved up by 0.46 eV, which makes the least direct gap 0.90 eV, as in HSE06. The band gap in HSE06 is 0.74 eV, and without phonons nothing is absorbed between the two.", "The transition across r²SCAN+rVV10's least direct gap, at the zone-boundary point k = (0, 0, 0.5), is forbidden or nearly so: its Kane energy 2|p|²/m is under 0.01 eV. The first transition at that point whose mean Kane energy is 1 eV or more lies 1.05 eV higher.", "Some polarisation reaches 1 per μm at 1.13 eV, and at 1.48 eV all of them do, a spread of 0.35 eV. The first polarisation lies at 28° from a and the last at 20° from c, 88° apart.", "Up to 8 eV, the mean ε₂, smoothed by 0.1 eV, has peaks of 8.4 at 2.4 eV and 11 at 5.3 eV.", "Light of 589 nm lies above the direct gap, so the index there is the real part of a complex one, which we haven't tested and which can change fast with the wavelength. The mean index doesn't rise from 656 nm to 486, where it is 3.44 and 2.81, so it has no Abbe number.", "Sunlight (AM1.5G) offers 58.2 mA/cm² above the band gap of 0.74 eV, of which a film 500 nm thick on a mirror, with no reflection at its front, absorbs 41.0 by direct transitions. With only the radiative loss of a perfect absorber with that gap, a film's efficiency would be 17.1%. That is as uncertain as the absorption near the edge.", "The shift exceeds the gap that it corrects, so the strength of the absorption near the edge is uncertain.", "The onsets share the error of HSE06's gap. In our tests on 27 semiconductors to which it gave under 1 eV, HSE06 missed the measured gap by 0.2 eV on average.", "The remaining notes are on the crystal's structure and ground state.", "The crystal's strongest bonds, judged by their lengths, formed layers before its relaxation, and now form a three-dimensional network.", "In r²SCAN+rVV10, a gap as narrow as this crystal's is often half the real one, or less."]}, "run_times": {"this_property": ["HSE06 single point with band energies (16 atoms, 48 k-points, bands at 5 k-points): 83 s on 32 vCPUs (Intel Xeon).", "HSE06 single point (16 atoms, 48 k-points): 27 s on 32 vCPUs (AMD EPYC).", "r²SCAN+rVV10 single point with independent-particle optics (16 atoms, 75 k-points, 198 bands, k·p interpolation between the k-points): 37 s on 16 vCPUs (AMD EPYC).", "r²SCAN+rVV10 single point with independent-particle optics (16 atoms, 75 k-points, 1 k-point for the optics, 31 empty bands): 23 s on 16 vCPUs (AMD EPYC).", "Together these used 75 vCPU-minutes."]}}